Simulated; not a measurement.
{"formula": "BaLaAgS3", "space_group": "Pnma", "property": "spin–orbit splittings at the band edges", "method": {"name": "r²SCAN with spin–orbit coupling", "program": "dft", "known_error": "In our tests on 11 semiconductors with no atom heavier than tellurium, r²SCAN's split-off energies were typically 5% under the measured ones (in Carrier and Wei, arXiv:cond-mat/0403409), while its gaps are usually too narrow, and its spin splittings have had only one test against measurement (Sakano et al., arXiv:1205.3005)."}, "notes": ["The bands, and so the gap, were made self-consistent with spin–orbit coupling, with no atom moved.", "The crystal has an inversion, which with time reversal keeps every level twofold, so no band's spins are split.", "Coordinates of k are in the reciprocal axes of the conventional cell.", "The remaining notes are on the crystal's structure and ground state.", "r²SCAN+rVV10 puts Cu's and Ag's filled d levels too high, so such a compound's gap is typically 0.6 to 1.1 eV too narrow, and can close."], "caution": "The crystal's structure or ground state is in some doubt; see the notes after the results.", "values": {"r²SCAN_gap_without_the_coupling_eV": 1.88, "r²SCAN_gap_with_the_coupling_eV": 1.88, "valence_top_at": "Γ", "conduction_bottom_at": "near k = (0, 0, 0.17)", "valence_spin_splitting_meV": 0, "valence_spin_splitting_coefficient_α_eV_Å": 0, "conduction_spin_splitting_meV": 0, "conduction_spin_splitting_coefficient_α_eV_Å": 0}, "structure": {"cell": {"a": 11.448, "b": 4.367, "c": 11.967}, "sites": [["Ag", "4c", 0.2522, 0.25, 0.2163], ["Ba", "4c", 0.1837, 0.25, 0.4993], ["La", "4c", 0.0095, 0.25, 0.8176], ["S", "4c", 0.1017, 0.25, 0.0586], ["S", "4c", 0.2766, 0.25, 0.8127], ["S", "4c", 0.4598, 0.25, 0.149]], "relaxed_in": "r²SCAN+rVV10", "starting_structure": "a calculated one from the Open Quantum Materials Database"}, "ground_state": {"method": "r²SCAN+rVV10", "program": "dft", "energy_above_hull_meV_per_atom": 13, "magnetic_order": "none"}, "notes_on_the_results": {"notes": ["Without the coupling, neither edge is a threefold level that lies clear of the other bands, so no split-off energy is given.", "The remaining notes are on the crystal's structure and ground state.", "The crystal lies 13 meV per atom above another structure of this formula, one from OQMD in space group Pnma too but with its atoms arranged differently."]}, "run_times": {"this_property": ["r²SCAN single point (24 atoms, 20 k-points): 28 s on 4 vCPUs (Intel Xeon).", "r²SCAN single point (24 atoms, 84 k-points): 28 s on 16 vCPUs (Intel Xeon).", "r²SCAN single point with band energies (24 atoms, 20 k-points, bands at 54 k-points): 27 s on 16 vCPUs (Intel Xeon).", "r²SCAN single point with band energies, 2 runs (24 atoms, 20 k-points): 30 s (bands at 4 k-points) and 46 s (bands at 8 k-points) on 4 vCPUs (Intel Xeon).", "r²SCAN+SOC single point with band energies (24 atoms, 20 k-points, with a search for the band edges over many further k-points): 62 s on 16 vCPUs (Intel Xeon).", "Together these used 38 vCPU-minutes."]}}